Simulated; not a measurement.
{"material": "amorphous SiO₂/largely crystalline HfO₂ with an oxide layer of 75% Ga and 25% Sn", "family": "dipole layers between amorphous silica and largely crystalline hafnia", "design": {"dopant": "Ga", "codopant": "Sn", "share": 25}, "added_cations_1e14_per_cm2": {"Ga": 5.44, "Sn": 1.81}, "method": "Learned potentials made this structure. NEP89 quenched the two films, and PET-MAD relaxed them, and then, with every mass set to 25 u, melted the middle of the stack at 5000 K, held it at 3200 K for 4.5 ps, cooled it to 1400 K in 9 ps and then to 100 K, and relaxed it. r²SCAN at 500 eV (PAW, Γ point, dipole correction) then relaxed it for up to 12 steps, towards 0.12 eV/Å. Atoms tagged 0 stayed where the potentials put them, and those tagged 2 moved as one body. The undoped stacks' and crystalline oxides' values were calculated beforehand in the DFT code, with the same PAW files. A threshold shift is the vacuum step of a blank, which is the same stack with a layer of HfO₂, less this stack's.", "check_against_measurements": "This method missed its check: for six elements, differences between mean shifts were 0.32 V off, where 0.25 was allowed and predicting no change gives 0.44. That supports a large change's direction, and not its size. The other quantities are unchecked. No measured shift was compared for Ga. No measured shift was compared for Sn.", "limits": "There is no silicon channel, gate metal or fixed charge, and the layer was put at the interface by hand. The potentials have no explicit long-range electrostatics. PET-MAD's energies favour large dipoles more than r²SCAN's do, so it probably exaggerates differences between layers. The slab's free faces can set its gap. The melt's height is fixed by an assumed volume for each oxide, which the added thickness mostly repeats.", "note": "This is one small glass. Its step scatters from glass to glass by 0.6 to 1.2 V, depending on the layer, so only the mean of many is a prediction. A state's shares are as the DFT code divides it among the atoms, and another division would give other shares.", "zero_of_the_shifts": "The blank only adds HfO₂ to HfO₂, which should shift nothing, yet its vacuum step lies 0.26 ± 0.05 V from that of the stack with no layer, for an unknown cause. So the zero of these shifts is unsure by about that much, and those from the blank were mostly more negative than the measured ones.", "threshold_shift_of_all_cells_V": {"mean": 0.078, "standard_error": 0.067, "cells": 119, "mean_from_the_stack_with_no_layer": 0.344}, "r2SCAN": {"vacuum_step_hafnia_less_silica_eV": -1.67, "slab_gap_eV": 3.807, "highest_filled_state_shares": {"Si": 0.0, "O": 0.95, "Hf": 0.03, "Ga": 0.01, "Sn": 0.0}, "lowest_empty_state_shares": {"Si": 0.02, "O": 0.6, "Hf": 0.08, "Ga": 0.13, "Sn": 0.18}, "threshold_shift_V": 0.819, "largest_force_left_eV_per_angstrom": 0.096, "dopants": {"Ga": {"effective_coordination_number": 3.86, "oxygen_bond_angstrom": 1.856, "share_of_its_oxygens_on_Si": 0.42, "share_of_its_oxygens_on_Hf": 0.53}, "Sn": {"effective_coordination_number": 5.04, "oxygen_bond_angstrom": 2.037, "share_of_its_oxygens_on_Si": 0.0, "share_of_its_oxygens_on_Hf": 0.78}}, "Si_O_Si_bridges": 44, "oxygens_on_one_Si": 8, "O_O_bonds": 0}, "structure_from_the_learned_potentials": {"cell_angstrom": [10.5, 10.5, 29.0], "elements": "Si O Si O O O O O O Si O O O O Si Si O Si O Si O O O O Si O Si Si O O Si O O Si Si Si O O O Si O Si O O O Si Si Si Si O O O O O O O O O O O Si Si O O Si O O Si O O O O O O O Hf Hf O O Hf O O O Hf O O Hf O Hf O O Hf O Hf O O Hf Hf O O Hf O O Hf O O O O Hf Hf Hf O O O O O Hf O Hf O O O O O O O O Hf Hf O O O Hf Hf Hf O O O O O O Hf Hf O Ga Ga O O Ga O O O Ga Ga O O O Sn O O O O Sn O Ga", "tags": "000101000011010100011110011110011111011001010010000110010001110111100011112121111121212121212111112212112121222211122122222112111221221212221222111111111111111111111", "positions_angstrom": [[9.522, 5.212, 6.526], [1.116, 10.161, 7.736], [8.882, 2.516, 6.519], [1.025, 8.334, 17.261], [2.77, 6.05, 5.693], [8.329, 2.736, 12.467], [8.828, 3.955, 5.742], [6.67, 3.954, 9.092], [2.35, 8.626, 5.811], [1.227, 9.735, 6.146], [2.388, 0.525, 14.805], [7.156, 5.008, 12.835], [7.623, 1.512, 6.252], [4.562, 8.301, 10.155], [9.323, 7.994, 6.465], [3.502, 4.517, 9.281], [2.025, 3.406, 5.431], [4.542, 7.228, 8.976], [2.175, 1.933, 7.481], [0.891, 0.369, 13.966], [8.462, 1.329, 10.371], [0.135, 1.183, 9.221], [0.248, 9.509, 14.583], [5.944, 7.46, 8.157], [6.15, 8.318, 6.777], [1.116, 0.186, 12.331], [6.552, 9.756, 13.375], [10.354, 8.141, 9.564], [2.512, 0.517, 9.965], [8.635, 5.38, 7.893], [1.447, 2.0, 6.024], [7.435, 0.215, 12.424], [6.135, 2.148, 11.027], [4.341, 8.21, 11.754], [8.404, 4.312, 12.05], [2.776, 5.544, 12.046], [1.71, 0.561, 5.303], [4.219, 3.1, 9.54], [3.185, 9.328, 12.016], [3.375, 7.465, 6.261], [9.518, 6.581, 5.683], [7.549, 1.608, 11.628], [7.717, 8.217, 6.358], [4.575, 5.709, 9.434], [3.365, 7.484, 7.887], [2.111, 4.739, 6.407], [10.375, 6.428, 11.987], [8.258, 4.146, 8.868], [6.875, 0.624, 7.418], [3.033, 4.495, 7.702], [9.944, 7.774, 7.971], [3.658, 8.32, 14.956], [9.798, 5.003, 12.503], [5.924, 9.937, 6.87], [8.842, 2.826, 8.117], [1.292, 8.74, 10.208], [4.935, 7.755, 5.806], [0.576, 4.932, 6.905], [10.242, 9.147, 5.777], [10.169, 6.754, 10.383], [9.22, 0.354, 9.388], [5.772, 2.674, 9.522], [5.98, 1.523, 8.41], [9.414, 9.375, 10.028], [1.967, 9.936, 11.117], [8.647, 4.366, 10.421], [5.66, 8.675, 12.563], [1.67, 0.915, 8.634], [10.326, 1.927, 6.147], [8.086, 10.448, 8.263], [2.523, 4.832, 10.556], [1.44, 6.403, 12.368], [7.411, 2.94, 14.956], [10.183, 5.862, 17.931], [1.408, 4.661, 23.692], [1.255, 10.063, 18.467], [8.414, 6.106, 22.162], [3.14, 4.451, 13.157], [1.852, 3.31, 15.648], [10.365, 7.339, 19.464], [8.448, 6.652, 19.975], [1.402, 1.127, 20.063], [6.657, 2.27, 21.686], [8.366, 0.006, 18.146], [1.402, 2.218, 23.63], [8.43, 3.581, 19.299], [3.157, 3.513, 23.268], [6.84, 9.1, 18.377], [6.658, 3.52, 23.273], [1.122, 3.542, 19.094], [4.912, 9.912, 23.689], [3.045, 2.599, 19.446], [10.155, 7.513, 21.671], [3.205, 7.641, 19.628], [8.345, 1.044, 19.962], [6.622, 6.015, 18.15], [6.188, 1.816, 16.131], [4.985, 10.191, 18.543], [6.662, 10.24, 21.875], [8.414, 9.918, 23.687], [6.614, 2.62, 19.526], [3.162, 4.984, 21.877], [3.804, 6.735, 17.82], [6.526, 7.437, 19.597], [10.158, 10.239, 21.865], [5.064, 5.12, 15.542], [3.156, 2.263, 21.681], [1.556, 6.299, 19.997], [4.912, 0.855, 22.167], [10.161, 8.767, 23.255], [1.409, 0.852, 22.154], [10.15, 2.267, 21.675], [1.427, 8.8, 19.958], [8.166, 0.874, 16.286], [6.506, 1.146, 18.144], [8.41, 2.225, 23.638], [4.912, 6.102, 22.165], [4.908, 3.652, 19.52], [3.163, 8.765, 23.259], [6.672, 7.518, 21.68], [3.165, 7.512, 21.676], [3.163, 10.236, 21.868], [4.906, 4.664, 23.697], [2.66, 1.299, 17.873], [4.717, 1.136, 19.957], [1.411, 7.47, 23.624], [4.92, 8.782, 19.967], [1.139, 4.456, 17.191], [10.109, 2.336, 19.57], [8.421, 7.474, 23.637], [6.66, 4.991, 21.883], [6.485, 3.505, 17.452], [8.409, 0.859, 22.16], [1.41, 6.098, 22.158], [8.363, 4.978, 17.567], [4.904, 2.22, 23.642], [10.236, 1.012, 18.057], [4.916, 7.471, 23.635], [8.411, 4.668, 23.694], [10.16, 4.985, 21.873], [4.87, 6.307, 20.097], [6.666, 8.768, 23.265], [10.157, 3.514, 23.264], [1.412, 9.912, 23.679], [9.274, 8.729, 13.989], [3.386, 4.375, 14.937], [4.797, 0.204, 16.546], [10.444, 1.61, 14.347], [6.82, 4.774, 14.63], [3.147, 4.015, 17.84], [2.101, 5.749, 15.872], [3.95, 6.686, 12.078], [9.169, 2.267, 15.461], [2.839, 1.852, 16.121], [4.398, 2.616, 15.506], [5.557, 0.269, 14.173], [3.205, 9.24, 18.147], [4.936, 4.972, 17.707], [9.662, 9.1, 18.73], [7.982, 5.556, 15.781], [9.774, 3.528, 16.742], [7.577, 9.017, 14.384], [2.621, 7.59, 16.408], [9.556, 7.575, 12.73], [4.06, 10.054, 14.956]]}, "structure_after_r2SCAN": {"cell_angstrom": [10.5, 10.5, 29.0], "elements": "Si O Si O O O O O O Si O O O O Si Si O Si O Si O O O O Si O Si Si O O Si O O Si Si Si O O O Si O Si O O O Si Si Si Si O O O O O O O O O O O Si Si O O Si O O Si O O O O O O O Hf Hf O O Hf O O O Hf O O Hf O Hf O O Hf O Hf O O Hf Hf O O Hf O O Hf O O O O Hf Hf Hf O O O O O Hf O Hf O O O O O O O O Hf Hf O O O Hf Hf Hf O O O O O O Hf Hf O Ga Ga O O Ga O O O Ga Ga O O O Sn O O O O Sn O Ga", "tags": "000101000011010100011110011110011111011001010010000110010001110111100011112121111121212121212111112212112121222211122122222112111221221212221222111111111111111111111", "positions_angstrom": [[9.522, 5.212, 6.526], [1.116, 10.161, 7.736], [8.882, 2.516, 6.519], [0.69, 8.124, 17.016], [2.77, 6.05, 5.693], [8.29, 2.768, 12.435], [8.828, 3.955, 5.742], [6.67, 3.954, 9.092], [2.35, 8.626, 5.811], [1.227, 9.735, 6.146], [2.136, 0.544, 14.462], [6.94, 5.007, 12.555], [7.623, 1.512, 6.252], [4.486, 8.336, 10.119], [9.323, 7.994, 6.465], [3.494, 4.542, 9.256], [2.025, 3.406, 5.431], [4.542, 7.228, 8.976], [2.175, 1.933, 7.481], [0.627, 0.341, 13.735], [8.461, 1.325, 10.375], [0.139, 1.197, 9.215], [0.047, 9.525, 14.512], [5.944, 7.46, 8.157], [6.15, 8.318, 6.777], [0.891, 0.065, 12.138], [6.437, 9.76, 13.291], [10.32, 8.128, 9.548], [2.508, 0.48, 9.948], [8.635, 5.38, 7.893], [1.447, 2.0, 6.024], [7.432, 0.219, 12.447], [6.114, 2.118, 11.01], [4.25, 8.209, 11.706], [8.303, 4.343, 11.98], [2.624, 5.579, 11.899], [1.71, 0.561, 5.303], [4.208, 3.129, 9.562], [3.115, 9.352, 12.002], [3.375, 7.465, 6.261], [9.518, 6.581, 5.683], [7.531, 1.604, 11.614], [7.717, 8.217, 6.358], [4.587, 5.714, 9.453], [3.365, 7.484, 7.887], [2.111, 4.739, 6.407], [10.235, 6.466, 11.972], [8.258, 4.146, 8.868], [6.875, 0.624, 7.418], [3.033, 4.495, 7.702], [9.944, 7.774, 7.971], [3.346, 8.318, 14.601], [9.626, 5.081, 12.554], [5.924, 9.937, 6.87], [8.842, 2.826, 8.117], [1.302, 8.654, 10.13], [4.935, 7.755, 5.806], [0.576, 4.932, 6.905], [10.242, 9.147, 5.777], [10.046, 6.764, 10.372], [9.226, 0.364, 9.38], [5.757, 2.68, 9.516], [5.98, 1.523, 8.41], [9.436, 9.394, 10.025], [1.9, 9.881, 11.037], [8.696, 4.346, 10.395], [5.6, 8.648, 12.47], [1.67, 0.915, 8.634], [10.326, 1.927, 6.147], [8.086, 10.448, 8.263], [2.396, 4.934, 10.393], [1.309, 6.43, 12.308], [7.024, 2.988, 14.627], [9.826, 5.809, 17.52], [1.033, 4.616, 23.246], [0.876, 10.03, 18.076], [8.039, 6.061, 21.716], [2.965, 4.386, 12.893], [1.505, 3.274, 15.299], [10.02, 7.312, 18.992], [8.09, 6.629, 19.51], [1.011, 1.074, 19.634], [6.282, 2.225, 21.24], [8.006, -0.023, 17.698], [1.027, 2.172, 23.184], [8.075, 3.537, 18.908], [2.782, 3.468, 22.823], [6.478, 9.075, 17.959], [6.283, 3.475, 22.827], [0.757, 3.499, 18.682], [4.536, 9.866, 23.243], [2.678, 2.581, 19.05], [9.78, 7.468, 21.225], [2.817, 7.618, 19.19], [7.986, 0.992, 19.522], [6.269, 5.999, 17.744], [5.834, 1.812, 15.749], [4.625, 10.158, 18.13], [6.286, 10.195, 21.43], [8.039, 9.873, 23.241], [6.259, 2.575, 19.107], [2.786, 4.939, 21.431], [3.496, 6.745, 17.403], [6.164, 7.422, 19.16], [9.783, 10.194, 21.419], [4.743, 5.151, 15.24], [2.781, 2.218, 21.235], [1.196, 6.262, 19.547], [4.536, 0.809, 21.721], [9.786, 8.722, 22.809], [1.034, 0.806, 21.708], [9.775, 2.222, 21.229], [1.054, 8.789, 19.579], [7.816, 0.889, 15.859], [6.152, 1.105, 17.725], [8.034, 2.18, 23.192], [4.536, 6.057, 21.719], [4.546, 3.604, 19.131], [2.788, 8.72, 22.813], [6.296, 7.473, 21.234], [2.79, 7.466, 21.23], [2.788, 10.191, 21.422], [4.53, 4.618, 23.251], [2.305, 1.288, 17.509], [4.366, 1.093, 19.538], [1.036, 7.425, 23.178], [4.535, 8.74, 19.535], [0.778, 4.438, 16.796], [9.741, 2.294, 19.128], [8.046, 7.429, 23.191], [6.285, 4.946, 21.437], [6.138, 3.496, 17.097], [8.034, 0.813, 21.714], [1.035, 6.052, 21.712], [8.009, 4.957, 17.189], [4.529, 2.175, 23.196], [9.872, 0.983, 17.614], [4.541, 7.426, 23.189], [8.036, 4.623, 23.248], [9.785, 4.939, 21.427], [4.5, 6.259, 19.644], [6.291, 8.723, 22.819], [9.782, 3.469, 22.819], [1.037, 9.866, 23.234], [9.059, 8.702, 13.994], [3.08, 4.348, 14.673], [4.397, 0.215, 16.171], [10.152, 1.563, 14.045], [6.457, 4.822, 14.327], [2.79, 4.03, 17.475], [1.779, 5.726, 15.481], [3.816, 6.699, 12.01], [8.806, 2.287, 15.036], [2.521, 1.842, 15.783], [4.057, 2.647, 15.18], [5.35, 0.294, 13.922], [2.814, 9.233, 17.717], [4.586, 4.966, 17.385], [9.313, 9.081, 18.266], [7.664, 5.608, 15.424], [9.406, 3.508, 16.348], [7.358, 8.983, 14.375], [2.286, 7.564, 16.014], [9.442, 7.657, 12.672], [3.765, 10.048, 14.549]]}, "run_times": ["melt and quench of 2 cells with the learned potential PET-MAD, 64 runs (165 atoms): 4,170 to 7,216 s each on 4 vCPUs (AMD EPYC).", "r²SCAN relaxation, 128 runs (165 atoms): 129 to 1,462 s each on 16 vCPUs (AMD EPYC, Intel Xeon).", "HSE06 single point, 4 runs (165 atoms): 573 to 1,313 s each on 16 vCPUs (AMD EPYC, Intel Xeon)."]}